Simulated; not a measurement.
{"formula": "CaMgP2Se6", "space_group": "R3", "property": "effective masses", "method": {"name": "r²SCAN+rVV10 without spin–orbit coupling or phonons, as the bare bands' conductivity masses, averaged over each edge's carriers at 300 K", "program": "The DFT code and BoltzTraP2 26.3.1", "known_error": "In our tests against HSE06 with spin–orbit coupling, r²SCAN's mean masses were 8% off for the electrons of 12 semiconductors and 13% off for the holes of nine, which were mostly too light."}, "notes": ["A carrier's mass is the harmonic mean over directions.", "The distance to the next band is the least at one k-point, among the states within 0.1 eV of the edge.", "Values are capped at 50 mₑ. A heavier mass is only rough, and the interpolation's noise can make it far too light.", "Coordinates of k are in the reciprocal axes of the conventional cell.", "The remaining notes are on the crystal's structure and ground state.", "The gap in r²SCAN+rVV10 is typically 20 to 30% too narrow, by our tests."], "structure": {"cell": {"a": 6.579, "c": 20.338}, "sites": [["Ca", "3a", 0, 0, 0], ["Mg", "3a", 0, 0, 0.3408], ["P", "3a", 0, 0, 0.615], ["P", "3a", 0, 0, 0.7251], ["Se", "9b", 0.0044, 0.6327, 0.9175], ["Se", "9b", 0.0228, 0.3397, 0.4236]], "relaxed_in": "r²SCAN+rVV10", "starting_structure": "a calculated one from the Materials Project"}, "values": {"electron_mass_mₑ": 0.72, "electron_masses_by_direction_mₑ": {"in the ab plane": 0.48, "along c": "over 50"}, "electron_density_of_states_mass_mₑ": 3.2, "effective_density_of_conduction_states_at_300_K_per_cm3": 1.4e+20, "conduction_bottom_at": "near k = (0.67, −0.34, 0.38)", "distance_to_the_next_conduction_band_eV": 0.39, "hole_mass_mₑ": 1.6, "hole_masses_by_direction_mₑ": {"in the ab plane": 1.1, "along c": 38}, "hole_density_of_states_mass_mₑ": 5.1, "effective_density_of_valence_states_at_300_K_per_cm3": 2.9e+20, "valence_top_at": "near k = (0.67, −0.34, 0.38)", "distance_to_the_next_valence_band_eV": 0.08}, "ground_state": {"method": "r²SCAN+rVV10", "program": "dft", "energy_above_hull_meV_per_atom": 28, "magnetic_order": "none"}, "notes_on_the_results": {"notes": ["Electrons, whose edge lies at a point near k = (0.67, −0.34, 0.38): 0.48 mₑ in the ab plane and 130 along c, with a harmonic mean of 0.72. Their density-of-states mass, with all bands and valleys, is 3.20 mₑ. At the edge's own wavevector, the next band lies 0.46 eV higher. Among the states within 0.1 eV of the edge, that vertical distance falls to about 0.39 eV."]}, "run_times": {"this_property": ["r²SCAN+rVV10 single point with band energies, 2 runs (10 atoms, 50 k-points): 8 s (bands at 2 k-points) and 16 s (bands at 36 k-points) on 4 vCPUs (AMD EPYC).", "r²SCAN+rVV10 single point with band energies, 5 runs (10 atoms, 50 k-points): from 19 s (bands at 262 k-points) to 30 s (bands at 240 k-points) on 16 vCPUs (AMD EPYC), summing to 1.9 min.", "BoltzTraP2, band interpolation and Boltzmann transport (10 atoms, 6 bands, 754 irreducible k-points): 16 s on 4 vCPUs (AMD EPYC).", "Together these used 34 vCPU-minutes."]}}